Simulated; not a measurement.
{"title": "HF turning OH into H₂O, on bare RuO₂(110) (after 1 HF)", "sort": "an anion's removal by an acid", "process": "chemical etching, by neutral molecules or atoms in a vacuum, with no ions, light or solvent", "equation": "*Ru + *OH + HF(g) → *Ru–F + H₂O(g)", "notation": "A star marks an atom that is bound to the rest of the solid, a dot a dangling bond, and (g) one molecule or atom in the gas. A cation is written with every halogen that touches it, shared ones included, and without its other anions, so that isn't its valence.", "surface": "bare RuO₂(110). The surface had already been through *Ru + *O + HF(g) → *Ru–F + *O–H. Each earlier step gave the lowest such product that a search found, whatever its barrier.", "molecules": ["HF, hydrogen fluoride"], "series": [{"series": "A molecule parts over two of the surface's atoms (the etchant: HF; the proton's relay: none; the earlier steps: 1 × HF on one anion; the atoms to which its halves are drawn: a cation and OH)", "what_changes": "the surface and its site", "here": "bare RuO₂(110); Ru and OH"}, {"series": "A molecule parts over two of the surface's atoms (the etchant: HX; the proton's relay: none; the surface: bare RuO₂(110); the earlier steps: 1 × HX on one O; the atoms to which its halves are drawn: Ru and OH)", "what_changes": "the halogen X", "here": "F"}], "method": {"slab": "The slab was cut from the bulk crystal, with 3 trilayers. The lowest is held at the bulk's places. For this record DFT relaxed all but the 36 held atoms of the slab's 110 (Ru₃₆HO₇₂F), in a periodic cell of 11.25 by 11.25 Å at 112° (1.18 nm²) that is 25 Å high.", "dft": "Plane-wave PAW DFT, with a cutoff of 570 eV (around which the plane waves fade out), a 3×3 mesh of k-points centred on Γ, Gaussian smearing of 0.2 eV and a dipole correction. Each gas is one molecule in a box, at the same cutoff. Structures were converged on r²SCAN+rVV10's own forces, to 0.03 eV/Å unless a doubt says otherwise, by our optimiser, in which a learned potential only chooses the next point. Each energy is then a single point with a search for lower electronic states, magnetic ones included. That search keeps the metal's magnetic order.", "search": "Paths were searched with the potential PET-MAD (PET-MAD-S 1.6, learned from r²SCAN without spin), with D3(BJ) added. From 3 choices of reacting atoms it relaxed 80 poses with the bonds half made, tried to climb from 3 of them to saddles, and drove the bonds from 10 other starts, and found 5 paths, repeats included. The choices were of these sorts: over two bonded atoms; over two atoms that aren't bonded. One of the lowest paths was then tried in DFT. A lower path, or another reaction altogether, may exist. Any barrier between the gas and the path's start wasn't searched for in DFT. Beside those counts, a second search from 23 new starts, with another learned potential, offered DFT one further path. The lowest product was also sought by a second search, from new starts.", "zero_point_terms": "They are harmonic, from the vibrations of 19 atoms at and around the reacting bonds, with all the others held."}, "known_errors": ["This sort of step hasn't been checked against measurements. Where 17 saddles from the same search were set against experiments, mostly for small molecules on silicon and metals, r²SCAN+rVV10's energy from the gas was off by 0.38 eV on average (70% of their mean size), and too low in 16. In a related check of 14 measured bonds of H, O, Cl and I atoms to metals, r²SCAN+rVV10 overbound by a mean 12% (28% in the four with a halogen), where RPBE erred by 5%.", "In a random 44 steps with a whole barrier, a harder search from another seed moved that by a mean 0.04 eV (3%), and lowered no highest saddle by over 0.05 eV, but in two it found only a barrier 0.3 or 0.5 eV (5 or 48%) higher. Of eight with a partial or stray path, it lowered one by 1.05 eV (75% of those barriers' mean). Of 11 with no barrier, it gave a saddle in one. ", "Energies are electronic ones, extrapolated to no smearing, with no zero-point, thermal or entropy terms and no spin–orbit coupling. They hold for this slab and coverage, and the slab's size wasn't varied for this case.", "A surface that earlier steps prepared may not be in its lowest form. "], "reacting_bonds": {"mechanism_searched": "The molecule's F goes to Ru. Its H goes to OH, which leaves as H₂O.", "site_and_mechanism": "over two atoms that aren't bonded", "bonds_to_form": ["Ru79–F111", "O103–H112"], "bonds_to_break": ["F111–H112"], "bonds_free_to_break_or_stay": ["O103–Ru85", "O103–Ru87"]}, "outcome": "No barrier was found along this path. DFT followed it downhill to the reacted state. It starts 0.16 eV below the reactants apart, with the gas's nearest atom 2.6 Å from one of the surface's. That took a rough scan of the bonds' lengths out of a shallow minimum, which rose by no more than 0.04 eV. The gas can also stay whole, as the adsorbed complex, and the barrier from that is unknown. The step's largest rise is from the path's end to the products apart.", "values": [{"quantity": "barrier from the path's start to its end", "definition": "No saddle was found, in r²SCAN+rVV10. The other methods didn't test that.", "eV": {"r²SCAN+rVV10": 0.0}}, {"quantity": "largest rise", "definition": "Each method's own largest rise from one state to a later one, between the reactants and the products, among the states that it calculated. In r²SCAN+rVV10 it's from the path's end to the products apart. In r²SCAN+rVV10 its surface after the step lies 1.08 eV above the lowest product found, so a better way to the gas may need up to that much less.", "eV": {"r²SCAN+rVV10": 2.41, "rev-vdW-DF2": 2.21, "RPBE": 1.42}, "agreement": "The slab's 2 methods with dispersion span 0.20 eV, or 8% of r²SCAN+rVV10's value.", "zero_point_term_to_add_eV": {"r²SCAN+rVV10": -0.13}}, {"quantity": "adsorption energy", "definition": "The energy of the adsorbed complex less that of the reactants apart. It's negative where the gas binds, before it reacts. Only places near the reacting sites were searched.", "eV": {"rev-vdW-DF2": -1.0, "RPBE": -0.54}, "zero_point_term_to_add_eV": {"r²SCAN+rVV10": 0.08}}, {"quantity": "reaction energy", "definition": "The energy of the products apart less that of the reactants apart. It's negative where the step releases energy. The surface after was relaxed from this path's end, and may not be in its lowest form.", "eV": {"r²SCAN+rVV10": 1.28, "rev-vdW-DF2": 1.23, "RPBE": 0.88}, "zero_point_term_to_add_eV": {"r²SCAN+rVV10": -0.02}}, {"quantity": "reaction energy to the lowest product found", "definition": "The same equation's energy, to the lowest product of a separate search over sites and conformers, which a learned potential proposed and DFT relaxed. No path to that product was calculated. This case's series take this value. Its route or site: over two bonded atoms. In it Ru85 is bonded to O97, O91, O104, O74, O73 and F111; Ru87 is bonded to O99, O93, O105, O75, O73 and F111; F111 is bonded to Ru85 and Ru87.", "eV": {"r²SCAN+rVV10": 0.2, "rev-vdW-DF2": 0.29, "RPBE": 0.11}}, {"quantity": "reaction energy before anything leaves", "definition": "The energy of the path's end less that of the reactants apart.", "eV": {"r²SCAN+rVV10": -1.13, "rev-vdW-DF2": -0.98, "RPBE": -0.53}, "zero_point_term_to_add_eV": {"r²SCAN+rVV10": 0.1}}, {"quantity": "desorption energy of what leaves", "definition": "The energy of the products apart less that of the path's end. It includes the surface's relaxation afterwards, and no barrier to it was searched for. In r²SCAN+rVV10 its surface after the step lies 1.08 eV above the lowest product found, so a better way to the gas may need up to that much less.", "eV": {"r²SCAN+rVV10": 2.41, "rev-vdW-DF2": 2.21, "RPBE": 1.42}, "zero_point_term_to_add_eV": {"r²SCAN+rVV10": -0.13}}], "notes": ["In rev-vdW-DF2 the atoms' moments differ much from r²SCAN+rVV10's in the surface before the step, the path's end, the adsorbed complex and the surface after the step.", "In RPBE the atoms' moments differ much from r²SCAN+rVV10's in the surface before the step, the path's end, the adsorbed complex and the surface after the step."], "states": {"about": "All of these are r²SCAN+rVV10's, unless a key names another method. An atom's number is its place in the cell, and a bonded neighbour is any atom within about 1.3 times the sum of the covalent radii, which at a saddle can be a mere contact. Energies count from the surface before the step, with any arriving gas far away. Stiff vibrations are the harmonic ones above 1300 cm⁻¹, of the atoms around the reacting bonds alone. Atoms' moments are Hirshfeld's. Where a molecule has no bound empty level, its LUMO is a state of its box. A d band's centre is taken from 10 eV below the Fermi level to 5 eV above. The dipole is the whole cell's, and is positive where its positive end is on top.", "in_order": [{"state": "the surface before the step", "is": "a minimum", "lengths_Å": {"O103–Ru85": 2.05, "O103–Ru87": 2.05}, "stiff_vibrations_per_cm": [3615], "bonded_neighbours_Å": {"Ru79": "O67 1.85, O100 1.97, O101 1.97, O91 1.98, O93 1.98", "Ru85": "O97 1.92, O91 1.94, O104 1.94, O74 1.99, O73 2.02, O103 2.05", "Ru87": "O99 1.92, O93 1.94, O105 1.94, O75 1.99, O73 2.02, O103 2.05", "O103": "H110 0.97, Ru85 2.05, Ru87 2.05"}, "bader_charges_e": {"Ru79": 1.74, "Ru85": 1.91, "Ru87": 1.9, "O103": -1.09}, "moments_muB": {"cell": 9.2, "Ru79": -0.93, "O103": 0.06}, "work_function_eV": 5.93, "d_band_centres_from_the_fermi_level_eV": {"Ru79": -1.44, "Ru85": -1.26, "Ru87": -1.26}, "cell's_moment_by_method_muB": {"r²SCAN+rVV10": 9.2, "rev-vdW-DF2": 5.5, "RPBE": 6.8}, "dipole_e_Å": -0.09}, {"state": "the arriving gas", "is": "a molecule of HF", "lengths_Å": {"F111–H112": 0.92}, "stiff_vibrations_per_cm": [4095], "bonded_neighbours_Å": {"F111": "H112 0.92", "H112": "F111 0.92"}, "bader_charges_e": {"F111": -0.72, "H112": 0.72}, "homo_lumo_gap_eV": {"r²SCAN+rVV10": 9.73}}, {"state": "the adsorbed complex", "is": "a minimum off the path, the lowest that was found with the gas whole, which may lie at another site", "lengths_Å": {"F111–H112": 1.05, "F111–Ru79": 2.17, "H112–O103": 1.38}, "stiff_vibrations_per_cm": [1377, 1806, 3690], "bonded_neighbours_Å": {"Ru79": "O67 1.88, O101 1.98, O100 1.98, O93 1.99, O91 1.99, F111 2.17", "O103": "H110 0.97, Ru87 2.14, Ru85 2.14", "F111": "H112 1.05, Ru79 2.17", "H112": "F111 1.05"}, "bader_charges_e": {"Ru79": 1.81, "O103": -1.17, "F111": -0.72, "H112": 0.71, "sum over the atoms from the gas": -0.01}, "moments_muB": {"cell": 9.2, "Ru79": -0.9, "O103": 0.01, "F111": -0.01, "H112": 0.0}, "work_function_eV": 5.93, "dipole_e_Å": -0.09}, {"state": "the path's start", "is": "no minimum, but the point from which DFT's free relaxation began, as the potential's search placed it", "energy_eV": -0.16, "lengths_Å": {"Ru79–F111": 4.27, "O103–H112": 2.56, "F111–H112": 0.92, "O103–Ru85": 2.07, "O103–Ru87": 2.07}}, {"state": "the path's end", "is": "a minimum", "energy_eV": -1.13, "lengths_Å": {"Ru79–F111": 1.91, "O103–H112": 0.97, "F111–H112": 2.42, "O103–Ru85": 2.21, "O103–Ru87": 2.21}, "stiff_vibrations_per_cm": [1510, 2093, 3681], "bonded_neighbours_Å": {"Ru79": "F111 1.91, O67 1.93, O101 1.98, O100 1.98, O91 1.99, O93 1.99", "Ru85": "O97 1.91, O91 1.92, O74 1.94, O104 1.95, O73 2.03, O103 2.21", "Ru87": "O99 1.91, O93 1.92, O75 1.94, O105 1.95, O73 2.03, O103 2.21", "O103": "H112 0.97, H110 1.06, Ru85 2.21, Ru87 2.21", "F111": "Ru79 1.91", "H112": "O103 0.97"}, "bader_charges_e": {"Ru79": 1.95, "Ru85": 1.84, "Ru87": 1.84, "O103": -1.2, "F111": -0.63, "H112": 0.65}, "moments_muB": {"cell": 9.13, "Ru79": -1.16, "Ru85": 0.99, "Ru87": 0.99, "O103": 0.01, "F111": -0.11, "H112": 0.0}, "work_function_eV": 5.92, "dipole_e_Å": -0.09}, {"state": "the surface after the step", "is": "a minimum", "lengths_Å": {"Ru79–F111": 1.88}, "bonded_neighbours_Å": {"Ru79": "F111 1.88, O67 1.94, O100 1.98, O101 1.98, O91 2.00, O93 2.00", "Ru85": "O97 1.91, O91 1.91, O74 1.95, O104 1.96, O73 2.02", "Ru87": "O93 1.91, O99 1.91, O75 1.95, O105 1.96, O73 2.02", "F111": "Ru79 1.88"}, "bader_charges_e": {"Ru79": 1.97, "Ru85": 1.73, "Ru87": 1.73, "F111": -0.59}, "moments_muB": {"cell": 9.54, "Ru79": -1.18, "Ru85": 1.18, "Ru87": 1.18, "F111": -0.14}, "work_function_eV": 6.41, "cell's_moment_by_method_muB": {"r²SCAN+rVV10": 9.5, "rev-vdW-DF2": 6.2, "RPBE": 7.2}, "dipole_e_Å": -0.41}, {"state": "the leaving gas", "is": "a molecule of H₂O", "lengths_Å": {"O103–H112": 0.96}, "stiff_vibrations_per_cm": [1642, 3811, 3911], "bonded_neighbours_Å": {"O103": "H112 0.96, H110 0.96", "H112": "O103 0.96"}, "bader_charges_e": {"H112": 0.57}, "homo_lumo_gap_eV": {"r²SCAN+rVV10": 7.22}}]}, "structures": {"about": "Positions in Å of the reacting groups and the atoms that hold them, with the vacuum along +z. The minima and saddles are r²SCAN+rVV10's. The slab is periodic in its plane, so two bonded atoms may be printed a cell apart.", "the path's start": "O67 7.89 6.10 11.58; O73 9.64 8.69 12.35; O74 12.23 6.94 12.35; O75 7.06 10.45 12.35; Ru79 7.88 6.09 13.43; Ru85 10.97 7.81 13.60; Ru87 8.34 9.60 13.60; O91 9.84 6.24 13.64; O93 7.29 7.97 13.64; O97 12.04 9.41 13.52; O99 9.43 11.18 13.52; O100 5.92 5.96 13.62; O101 8.49 4.23 13.62; O103 9.72 8.80 14.93; O104 12.27 6.94 14.75; O105 7.05 10.48 14.74; H110 10.21 9.52 15.37; F111 8.41 7.33 17.49; H112 8.98 8.02 17.25", "the path's end": "O67 7.87 6.08 11.62; O73 9.65 8.70 12.35; O74 12.25 6.92 12.33; O75 7.03 10.46 12.33; Ru79 7.89 6.10 13.56; Ru85 11.01 7.78 13.55; Ru87 8.29 9.62 13.55; O91 9.88 6.23 13.56; O93 7.27 8.00 13.56; O97 12.04 9.39 13.49; O99 9.41 11.18 13.49; O100 5.92 5.96 13.62; O101 8.49 4.22 13.62; O103 9.75 8.85 15.01; O104 12.30 6.93 14.75; O105 7.02 10.50 14.75; H110 10.31 9.68 15.37; F111 8.03 6.30 15.45; H112 9.38 8.30 15.72"}, "notes_on_the_results": {"doubts": ["This slab's lowest state is magnetic in r²SCAN+rVV10, and more weakly so in RPBE, which wasn't checked against a measurement."]}, "run_times": ["search for the lowest product with the learned potential PET-MAD and D3(BJ), 2 runs (110 to 112 atoms): 251 to 366 s each on 16 vCPUs (AMD EPYC).", "r²SCAN+rVV10 relaxation, with the learned potential PET-MAD choosing the steps, 9 runs (108 to 112 atoms): 713 to 1,795 s each on 32 vCPUs (AMD EPYC, Intel Xeon).", "r²SCAN+rVV10 single point, with a search for lower electronic states, 11 runs (108 to 112 atoms): 325 to 835 s each on 32 vCPUs (AMD EPYC, AMD EPYC 9755, Intel Xeon).", "r²SCAN+rVV10 relaxation of a molecule in the DFT code, with the learned potential PET-MAD choosing the steps, 2 runs (2 to 3 atoms): 11 to 19 s each on 8 vCPUs (AMD EPYC).", "r²SCAN+rVV10 single point of a molecule in the DFT code, with a search for lower electronic states, 2 runs (2 to 3 atoms): 17 s each on 8 vCPUs (AMD EPYC).", "relaxations with the learned potential PET-MAD and D3(BJ), 2 runs (109 to 110 atoms): 171 to 176 s each on 8 vCPUs (AMD EPYC, Intel Xeon).", "search for the step's paths with the learned potential PET-MAD and D3(BJ) (112 atoms): 2,071 s on 16 vCPUs (AMD EPYC).", "starts for a second search with the learned potential PET-MAD and D3(BJ) (112 atoms): 180 s on 8 vCPUs (Intel Xeon).", "searches for saddles and their ends with a learned potential, and not DFT (112 atoms): 36 s on one shared H100.", "single points on a second search's paths with the learned potential PET-MAD and D3(BJ) (112 atoms): 119 s on 4 vCPUs (AMD EPYC).", "r²SCAN+rVV10 search for saddles and their ends in the DFT code, with the learned potential PET-MAD choosing the steps (112 atoms): 4,971 s on 32 vCPUs (Intel Xeon).", "first guesses at the step's saddles with the learned potential PET-MAD and D3(BJ) (112 atoms): 231 s on 16 vCPUs (AMD EPYC).", "relaxations with a learned potential, and not DFT (109 atoms): 19 s on one shared H100.", "checks of the proposed structures with the learned potential PET-MAD and D3(BJ) (112 atoms): 58 s on 8 vCPUs (AMD EPYC).", "rev-vdW-DF2 single point, with a search for lower electronic states, 2 runs (109 to 110 atoms): 298 to 367 s each on 32 vCPUs (AMD EPYC).", "RPBE single point, with a search for lower electronic states, 2 runs (109 to 110 atoms): 232 to 486 s each on 32 vCPUs (AMD EPYC, AMD EPYC 9755).", "rev-vdW-DF2 single point of a molecule in the DFT code, with a search for lower electronic states, 2 runs (2 to 3 atoms): 9 to 15 s each on 8 vCPUs (AMD EPYC).", "RPBE single point of a molecule in the DFT code, with a search for lower electronic states, 2 runs (2 to 3 atoms): 6 to 8 s each on 8 vCPUs (AMD EPYC).", "rev-vdW-DF2 single points on 3 structures in the DFT code, with a search for lower electronic states (112 atoms): 1,089 s on 32 vCPUs (AMD EPYC).", "RPBE single points on 3 structures in the DFT code, with a search for lower electronic states (112 atoms): 984 s on 32 vCPUs (AMD EPYC).", "r²SCAN+rVV10 force constants by finite differences in the DFT code, 4 runs (109 to 112 atoms): 5,012 to 21,333 s each on 32 vCPUs (AMD EPYC, AMD EPYC 9755, Intel Xeon).", "r²SCAN+rVV10 force constants by finite differences in the DFT code, 2 runs (2 to 3 atoms): 25 to 43 s each on 8 vCPUs (AMD EPYC)."]}